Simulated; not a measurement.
{"formula": "Cs2AgBiBr6", "space_group": "Fm-3m", "property": "relaxed structure and ground state", "method": {"name": "PBE0", "program": "dft", "in_general": "The crystal is relaxed with density functional theory in a plane-wave PAW code, using PBE0, a hybrid functional with a quarter of exact exchange, with spin. DFT starts from a learned potential's guess (PET-MAD or PET-OMat) where that lies near the starting structure, and from the starting structure too where the guess goes far. A few collinear magnetic orders are tried wherever a moment survives, and the relaxation keeps the starting symmetry unless such an order lowers it. All this is at 0 K, for perfectly ordered crystals, without zero-point energy, spin–orbit coupling, a Hubbard U or long-range dispersion forces. Here r²SCAN relaxes each crystal first and searches its magnetic orders. PBE0 then relaxes it again on a coarser k-mesh, and its energy is corrected to the usual mesh by the change that r²SCAN shows between the two. In HSE06, where we tested it, that leaves an error of about 2 meV per atom in an insulator, and up to 20 in a metal. Where both functionals give a crystal no moments and a gap of over 0.15 eV, and r²SCAN shows that the coarser mesh displaces its structure, that is corrected in the same way.", "caveats": ["Spin–orbit coupling, which is left out, may narrow this gap. In our tests on 266 insulators with bismuth, pooled over methods from PBE and r²SCAN to hybrids and G₀W₀, it took 0.45 eV off the gap in the median, and up to 1.7."]}, "structure": {"cell": {"a": 11.409}, "sites": [["Cs", "8c", 0.25, 0.25, 0.25], ["Ag", "4a", 0, 0, 0], ["Bi", "4b", 0.5, 0.5, 0.5], ["Br", "24e", 0.2501, 0, 0]], "relaxed_in": "PBE0", "starting_structure": "a calculated one from the Materials Project", "before_relaxation": {"space_group": "Fm-3m", "cell": {"a": 11.488}, "sites": [["Cs", "8c", 0.25, 0.25, 0.25], ["Ag", "4a", 0, 0, 0], ["Bi", "4b", 0.5, 0.5, 0.5], ["Br", "24e", 0.2492, 0, 0]]}}, "values": {"volume_Å3_per_atom": 37.12, "density_g_per_cm3": 4.75, "formation_energy_eV_per_atom": -1.258, "band_gap_eV": 2.82, "least_direct_gap_eV": 3.89, "magnetic_order": "none"}, "notes_on_the_results": {"notes": ["Relaxed Cs₂AgBiBr₆: space group Fm-3m, 10 atoms in the primitive cell, 37.12 Å³ per atom, 4.75 g/cm³", "Neighbours: Cs has 12 Br at 4.03 Å [CsBr₁₂ cuboctahedron]. Ag has 6 Br at 2.85 Å [AgBr₆ octahedron]. Bi has 6 Br at 2.85 Å [BiBr₆ octahedron]. Br has 1 Bi at 2.85 Å, 1 Ag at 2.85 Å (Bi–Br–Ag 180°) and 4 Cs at 4.03 Å.", "Formation energy: −1.258 eV per atom, from bcc Cs (space group Im-3m), fcc Ag (space group Fm-3m), rhombohedral Bi (space group R-3m) and solid Br₂ (space group Cmce).", "Magnetism: no moments.", "r²SCAN had relaxed the crystal to 36.50 Å³ per atom.", "Band gap (PBE0): 2.82 eV, indirect, from X to L. The least direct gap is 3.89 eV, at a point near k = (0.73, 0.46, 0.3). Spin–orbit coupling, which is left out, may narrow this gap. In our tests on 266 insulators with bismuth, pooled over methods from PBE and r²SCAN to hybrids and G₀W₀, it took 0.45 eV off the gap in the median, and up to 1.7. On this structure r²SCAN's gap is 1.74 eV, and its least direct gap is 2.73 eV. Here k is in the reciprocal axes of the conventional cell."]}, "run_times": {"this_calculation": ["r²SCAN single point, 3 runs (10 atoms): from 8 s (5×5×5 k-mesh) to 14 s (3×3×3 k-mesh, spin-polarised) on 4 vCPUs (Intel Xeon), summing to 30 s.", "r²SCAN relaxation, 2 runs (10 atoms): 16 s (3×3×3 k-mesh, 4 steps) and 23 s (5×5×5 k-mesh, 2 steps) on 4 vCPUs (Intel Xeon).", "PBE0 relaxation (10 atoms, 16 k-points, 5 steps): 49 s on 16 vCPUs (Intel Xeon).", "r²SCAN single point with band energies, 3 runs (10 atoms, 3×3×3 k-mesh): from 18 s (bands at 31 k-points) to 22 s (bands at 37 k-points) on 4 vCPUs (Intel Xeon), summing to 59 s.", "PBE0 single point with band energies (10 atoms, 3×3×3 k-mesh, bands at 3 k-points): 87 s on 16 vCPUs (Intel Xeon).", "Together these used 45 vCPU-minutes."]}}